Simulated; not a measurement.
{"formula": "V6O5F19", "space_group": "P1", "property": "effective masses", "method": {"name": "r²SCAN+U+rVV10 without spin–orbit coupling or phonons, as the bare bands' conductivity masses, averaged over each edge's carriers at 300 K", "program": "The DFT code and BoltzTraP2 26.3.1"}, "notes": ["A carrier's mass is the harmonic mean over directions.", "The distance to the next band is the least at one k-point, among the states within 0.1 eV of the edge.", "The moments are held in their order, which a real crystal may have lost at 300 K. Another order, even of nearly the same energy, can halve or double a heavy mass.", "Values are capped at 50 mₑ. A heavier mass is only rough, and the interpolation's noise can make it far too light.", "These masses can depend strongly on the U, and with the same U two codes differed by a quarter in one of our tests. Real carriers in such a crystal may hop as small polarons, which are left out.", "The remaining notes are on the crystal's structure and ground state.", "In our tests on five chlorides and bromides, the gap in r²SCAN with a U was up to 1.5 eV too narrow. We have tested no fluoride, whose gap may be several eV too narrow.", "r²SCAN+U+rVV10 can choose the wrong magnetic order, or give one to a crystal that really has none.", "A U can give moments to a compound with one d electron that really has none, as it does the metal SrVO₃, and VO₂, whose ions really pair."], "caution": "Some of these results are doubtful; see the notes after them.", "structure": {"cell": {"a": 5.505, "b": 5.507, "c": 12.138, "alpha": 76.91, "beta": 89.42, "gamma": 87.35}, "sites": [["V", "1a", 0, 0, 0], ["V", "1a", -0.0109, 0.5646, 0.6659], ["V", "1a", 0.4604, 0.0357, 0.6658], ["V", "1a", 0.458, 0.7139, 0.3335], ["V", "1a", 0.5542, 0.5077, 0.9999], ["V", "1a", 0.9579, 0.2144, 0.3334], ["O", "1a", 0.2624, 0.835, 0.6657], ["O", "1a", 0.2658, 0.5132, 0.3334], ["O", "1a", 0.7529, 0.7093, 0.9997], ["O", "1a", 0.764, 0.0153, 0.3332], ["O", "1a", 0.789, 0.2107, 1.0005], ["F", "1a", 0.0141, 0.9879, 0.8581], ["F", "1a", 0.0253, 0.3268, 0.191], ["F", "1a", 0.0226, 0.6704, 0.5212], ["F", "1a", 0.2524, 0.318, 0.6646], ["F", "1a", 0.251, 0.9956, 0.3352], ["F", "1a", 0.2731, 0.6791, -0.0008], ["F", "1a", 0.2622, 0.1664, 0], ["F", "1a", 0.5229, 0.4927, 0.8591], ["F", "1a", 0.519, 0.1609, 0.5239], ["F", "1a", 0.5183, 0.8332, 0.1909], ["F", "1a", 0.5144, 0.0222, 0.8077], ["F", "1a", 0.5213, 0.3542, 0.1409], ["F", "1a", 0.5241, 0.6855, 0.476], ["F", "1a", 0.7643, 0.3413, 0.6663], ["F", "1a", 0.7526, 0.4992, 0.3315], ["F", "1a", 0.7456, 0.8288, 0.6673], ["F", "1a", 1.0159, 0.8438, 0.1416], ["F", "1a", 1.027, 0.5218, 0.8105], ["F", "1a", 1.0194, 0.1904, 0.476]], "relaxed_in": "r²SCAN+U+rVV10 (U = 1 eV on V)", "starting_structure": "a calculated one from the Materials Project"}, "values": {"electron_mass_mₑ": 9.5, "electron_masses_by_direction_mₑ": {"along [1−10]": 3.2, "across that direction": "over 50"}, "electron_mass_within_layers_mₑ": 6.3, "electron_density_of_states_mass_mₑ": 11, "effective_density_of_conduction_states_at_300_K_per_cm3": 9.6e+20, "distance_to_the_next_conduction_band_of_its_spin_eV": 0.03, "hole_mass_mₑ": 19, "hole_masses_by_direction_mₑ": {"along [1−10]": 11, "along [110]": 16, "normal to the ab plane": "over 50"}, "hole_mass_within_layers_mₑ": 13, "hole_density_of_states_mass_mₑ": 8.7, "effective_density_of_valence_states_at_300_K_per_cm3": 6.4e+20, "distance_to_the_next_valence_band_of_its_spin_eV": 1.42}, "ground_state": {"method": "r²SCAN+U+rVV10", "program": "dft", "energy_above_hull_meV_per_atom": 19, "magnetic_order": "antiferromagnetic"}, "notes_on_the_results": {"notes": ["Electrons: 3.17 mₑ along [1−10] and over 1600 across that direction, with a harmonic mean of 9.47. Within the layers the mass runs from 3.17 mₑ along [1−10] to over 1600 along [110], with a harmonic mean of 6.32, or 5.95 with the heavier counted as 50. Their density-of-states mass, with all bands and valleys, is 11.3 mₑ. At the edge's own wavevector, the next band of its spin lies 0.07 eV higher. Among the states within 0.1 eV of the edge, that vertical distance falls to about 0.03 eV.", "Holes: 11.0 mₑ along [1−10], 15.5 along [110] and over 100000 normal to the ab plane, with a harmonic mean of 19.3. Within the layers the mass runs from 11.0 mₑ along [1−10] to 15.5 along [110], with a harmonic mean of 12.9. Their density-of-states mass, with all bands and valleys, is 8.66 mₑ. At the edge's own wavevector, the next band of its spin lies 1.64 eV lower. Among the states within 0.1 eV of the edge, that vertical distance falls to about 1.42 eV.", "The gap of these bands, 1.76 eV, is well under HSE06's, 3.53, but HSE06 can overstate the gaps of such compounds, so either may be the nearer.", "The magnetic cell is twice as large as the crystal's primitive cell. That folds the bands, so the next band can be the same one, brought from another wavevector.", "The remaining notes are on the crystal's structure and ground state.", "The crystal's relaxation moved far from the starting structure."], "on_the_method": {"known_error": "We have no test on magnets or on bands as narrow as its electrons' and holes', whose masses depend strongly on the functional and the U, and whose real carriers often hop as small polarons."}}, "run_times": {"this_property": ["r²SCAN+U+rVV10 single point with band energies, 9 runs (60 atoms, 75 k-points, spin-polarised): from 3.1 min (bands at 2 k-points) to 18 min (bands at 160 k-points) on 16 vCPUs (Intel Xeon), summing to 82 min.", "BoltzTraP2, band interpolation and Boltzmann transport (60 atoms, 32 bands, 392 irreducible k-points): 10 s on 4 vCPUs (Intel Xeon).", "Together these used 22 vCPU-hours."]}}